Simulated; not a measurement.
{"title": "On bare monoclinic ZrO₂(-111), SiF₄ converts the oxide: one Zr atom leaves with F ligands, and the rest of the reagent stays", "sort": "conversion", "process": "A model of a step in thermal atomic layer etching. Materials and reagents are varied systematically, so this pair needn't be a known or workable etch.", "surface": "bare monoclinic ZrO₂(-111). The reacting atom is one of the top Zr atoms, chosen for its low coordination. It starts with 6 O as neighbours.", "notation": "Each energy is that of its equation's right side less the left, so it's negative where energy is released. What isn't in square brackets is a gas.", "series": [{"series": "On oxides, SiF₄ converts the oxide: a metal atom leaves with F ligands, and the rest of the reagent stays", "what_changes": "the surface", "here": "bare monoclinic ZrO₂(-111)"}, {"series": "On bare monoclinic ZrO₂(-111), a reagent converts the oxide: one Zr atom leaves with F ligands, and the rest of the reagent stays", "what_changes": "the reagent", "here": "SiF₄"}], "method": {"slab": "The slab was cut from the bulk crystal, with 3 trilayers, of which the lowest is held. Its back is bare and relaxed. For this record DFT relaxed all but the 36 held atoms of the slab's 108 (Zr₃₆O₇₂), in a periodic cell of 11.97 by 12.18 Å at 114° (1.33 nm²) that is 27.5 Å high.", "dft": "Plane-wave PAW DFT in our DFT code, with a cutoff of 570 eV (around which the plane waves fade out), the Γ point alone, Gaussian smearing of 0.02 eV and a dipole correction. Each gas is one molecule in a box, at the same cutoff. Structures were converged on r²SCAN+rVV10's own forces, to 0.03 eV/Å unless a doubt says otherwise, by our optimiser, in which a learned potential only chooses the next point. Each energy is then a single point with a search for lower electronic states, magnetic ones included. The values in HSE06-D3(BJ), rev-vdW-DF2, RPBE and ωB97M-V are such single points on r²SCAN+rVV10's structures, and not those methods' own minima or saddles. RPBE has no dispersion term, so can put a state that dispersion binds, as it does a large adsorbed molecule, far too high.", "search": "Each changed surface was searched with the potential PET-MAD-S 1.6, learned from r²SCAN without spin, with D3(BJ) added, in 432 relaxations from random starts, short hot dynamics, ligands placed anew and hops of anions. Only forms in which every ligand is whole and bonded to some metal atom or the new centre, and no other metal atom has moved by over 1.6 Å, were counted. Those counts include a deeper search, from new starts and with more moves of anions, for the surface with 1 Si in place of its Zr atom. Molecules' shapes and spins were searched with the learned potential OrbMol-v2. DFT relaxed the lowest one or few of each, and its own lowest is given. A lower form may exist."}, "known_errors": ["This sort of step hasn't been checked against measurements on surfaces.", "A search with twice the effort and another seed led DFT to a form of one of the changed surfaces over 0.1 eV lower in 11 of 46 repeated cases (by up to 1.33 eV). Those repeats were made without any deeper search. On halides, slabs with 1.5 to 2.1 times the atoms changed 12 cases' energies by 0.076 eV on average (2.1% of their mean size), and by at most 0.22. VASP, on the same structures and where it found the same total moments, changed 26 cases' energies by 0.035 eV on average (1.3% of their mean size), and by at most 0.18. A finer k-mesh changed 24 cases' energies by 0.007 eV on average (0.2% of their mean size), and by at most 0.08.", "With two or more ligands on the atom, one search alone can miss a far lower form. ", "Molecules and crystals passed our check of the changes between like cases, against measured or tabulated enthalpies, which include the vibrations that these energies lack. r²SCAN+rVV10's mean errors, with their shares of the enthalpies' mean size, were 0.17 eV (5%) for 19 sublimations of halides, 0.10 eV (9%) for 13 gaseous dimers and adducts, 0.31 eV (33%) for 9 gas reactions that each exchange two to four F for Cl (half of it from InF₃ alone) and 0.33 eV (35%) for 4 reactions that form gaseous acetylacetonates. In the first two groups its values mostly lie above the enthalpies. On r²SCAN+rVV10's structures the four shares were 4, 8, 50 and 52% in HSE06-D3(BJ); 11, 10, 39 and 46% in rev-vdW-DF2; 43, 42, 41 and 53% in RPBE; 4, 5, 35 and 24% in ωB97M-V.", "Energies are electronic ones, extrapolated to no smearing, with no zero-point, thermal or entropy terms and no spin–orbit coupling. They hold for this slab and coverage, and the slab's size wasn't varied for this case.", "These are differences between minima. No barrier was calculated, nor any decomposition of the ligands, and each gas is the one written molecule, though some would condense or form larger ones.", "A conversion counts from the free reagent and the bare surface, so it includes the binding of all that stays. The merely adsorbed reagent may lie far lower, so a negative value doesn't show that the oxide is etched."], "values": [{"quantity": "energy of the conversion", "definition": "[the starting surface] + SiF₄ → [the surface with 1 Si in place of its Zr atom] + ZrF₄", "eV": {"r²SCAN+rVV10": 2.37, "HSE06-D3(BJ)": 2.42, "rev-vdW-DF2": 1.96, "RPBE": 1.26, "ωB97M-V": 2.37}, "agreement": "The 4 methods with dispersion agree on the sign, and span 0.46 eV, or 19% of r²SCAN+rVV10's value. RPBE, without dispersion, has the same sign as r²SCAN+rVV10."}], "states": {"about": "All of these are r²SCAN+rVV10's, unless a key names another method. An atom's number is its place in the cell, and a bonded neighbour is any atom within about 1.3 times the sum of the covalent radii. A slab's gap and edges are those of the whole thin slab at its k-points, surface states and underside included, so they aren't the material's own. Where a molecule has no bound empty level, its LUMO is a state of its box. The dipole is the whole cell's, and is positive where its positive end is on top. Numbers differ from state to state. Positions are those of the reacting atom, its ligands and their bonded neighbours, or of the atoms around a vacancy, with the vacuum along +z.", "each": [{"state": "the starting surface", "formula": "Zr₃₆O₇₂", "bonded_neighbours_Å": {"Zr99": "O106 1.98, O75 2.00, O96 2.13, O78 2.26, O105 2.27, O102 2.28"}, "bonds_that_tie_it_to_the_surface_Å": {"Zr99": [1.98, 2.0, 2.13, 2.26, 2.27, 2.28]}, "bader_charges_e": {"Zr99": 2.65}, "gap_eV": {"r²SCAN+rVV10": 4.17, "HSE06-D3(BJ)": 5.26}, "band_edges_from_the_vacuum_eV": {"r²SCAN+rVV10": {"highest_filled": -6.88, "lowest_empty": -2.71}, "HSE06-D3(BJ)": {"highest_filled": -7.57, "lowest_empty": -2.31}}, "dipole_e_Å": 0.0, "positions_Å": "O75 -0.26 2.79 12.31; O78 -3.07 3.64 12.66; O96 0.11 5.24 13.88; Zr99 -1.19 3.55 13.91; O102 -2.42 1.66 14.27; O105 -2.34 5.45 14.36; O106 0.34 2.67 14.81"}, {"state": "SiF₄", "formula": "SiF₄", "bonded_neighbours_Å": {"Si1": "F4 1.56, F5 1.56, F2 1.56, F3 1.56"}, "bader_charges_e": {"Si1": 3.4, "F5": -0.85}}, {"state": "the surface with 1 Si in place of its Zr atom", "formula": "Zr₃₅SiO₇₂", "other_starts_relaxed_by_dft_lie_higher_by_eV": [0.29, 0.34, 0.44], "bonded_neighbours_Å": {"Si108": "O105 1.64, O75 1.66, O96 1.66, O78 1.68, Zr82 2.91"}, "bonds_that_tie_it_to_the_surface_Å": {"Si108": [1.64, 1.66, 1.66, 1.68]}, "bader_charges_e": {"Si108": 3.29}, "gap_eV": {"r²SCAN+rVV10": 4.01, "HSE06-D3(BJ)": 5.12}, "band_edges_from_the_vacuum_eV": {"r²SCAN+rVV10": {"highest_filled": -7.15, "lowest_empty": -3.14}, "HSE06-D3(BJ)": {"highest_filled": -7.89, "lowest_empty": -2.77}}, "dipole_e_Å": -0.28, "positions_Å": "O75 -0.15 2.93 12.17; O78 -2.51 3.61 13.14; Zr82 1.41 1.84 13.32; O96 -0.16 5.14 13.60; O105 0.01 2.76 14.54; Si108 -0.87 3.64 13.48"}, {"state": "ZrF₄", "formula": "ZrF₄", "bonded_neighbours_Å": {"Zr1": "F5 1.90, F3 1.90, F2 1.90, F4 1.90"}, "bader_charges_e": {"Zr1": 2.75, "F2": -0.69, "F3": -0.69, "F4": -0.69, "F5": -0.69}, "homo_lumo_gap_eV": {"r²SCAN+rVV10": 8.62, "HSE06-D3(BJ)": 10.13}, "positions_Å": "Zr1 8.29 8.17 8.05; F2 6.61 7.51 8.66; F3 9.40 6.71 7.57; F4 8.02 9.29 6.55; F5 9.12 9.16 9.45"}]}, "run_times": ["r²SCAN+rVV10 relaxation in our DFT code, with the learned potential PET-MAD choosing the steps, 5 runs (108 atoms): 32 to 110 s each on 16 vCPUs (AMD EPYC).", "r²SCAN+rVV10 single point in our DFT code, with a search for lower electronic states, 5 runs (108 atoms): 66 to 166 s each on 16 vCPUs (AMD EPYC, Intel Xeon).", "search for low forms with the learned potential PET-MAD and D3(BJ), 3 runs (108 to 111 atoms): 2,020 to 3,401 s each on 16 vCPUs (AMD EPYC, Intel Xeon).", "search for low forms with the learned potential PET-MAD and D3(BJ), 2 runs (108 to 111 atoms): 1,792 to 2,085 s each on 32 vCPUs (AMD EPYC, Intel Xeon).", "rev-vdW-DF2 single point in our DFT code, with a search for lower electronic states, 2 runs (108 atoms): 32 to 44 s each on 16 vCPUs (AMD EPYC).", "RPBE single point in our DFT code, with a search for lower electronic states, 2 runs (108 atoms): 24 to 80 s each on 16 vCPUs (AMD EPYC).", "HSE06-D3(BJ) single point in our DFT code, with a search for lower electronic states, 2 runs (108 atoms): 16 to 20 s each on one H200.", "ωB97M-V single point in our DFT code, with a search for lower electronic states, 2 runs (108 atoms): 36 to 41 s each on one H200.", "search for a molecule's low forms with the learned potential OrbMol-v2, 2 runs (5 atoms): 13 to 18 s each on 8 vCPUs (AMD EPYC, Intel Xeon).", "r²SCAN+rVV10 relaxation of a molecule in our DFT code, with the learned potential OrbMol-v2 choosing the steps, 2 runs (5 atoms): 15 to 17 s each on 16 vCPUs (AMD EPYC).", "r²SCAN+rVV10 single point of a molecule in our DFT code, with a search for lower electronic states, 2 runs (5 atoms): 31 to 44 s each on 8 vCPUs (AMD EPYC).", "rev-vdW-DF2 single point of a molecule in our DFT code, with a search for lower electronic states, 2 runs (5 atoms): 20 to 24 s each on 8 vCPUs (AMD EPYC).", "RPBE single point of a molecule in our DFT code, with a search for lower electronic states, 2 runs (5 atoms): 10 to 12 s each on 8 vCPUs (AMD EPYC).", "HSE06-D3(BJ) single point of a molecule in our DFT code, with a search for lower electronic states (5 atoms): 26 s on 8 vCPUs (AMD EPYC).", "ωB97M-V single point of a molecule in our DFT code, with a search for lower electronic states (5 atoms): 57 s on 8 vCPUs (AMD EPYC).", "HSE06-D3(BJ) single point of a molecule in our DFT code, with a search for lower electronic states (5 atoms): 12 s on one H200.", "ωB97M-V single point of a molecule in our DFT code, with a search for lower electronic states (5 atoms): 14 s on one H200."]}